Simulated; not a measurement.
{"formula": "InSb", "space_group": "P6_3mc", "property": "Raman spectrum", "method": {"name": "harmonic modes at Γ, from force constants by displacements in r²SCAN+rVV10, and Born charges and Raman tensors by perturbation theory in r²SCAN, with Placzek's formula for a powder's areas at 532 nm and 300 K, off resonance", "program": "The DFT code, with our own scripts for the modes, their symmetries and their areas", "known_error": "In our tests on 40 insulators, half of 110 measured Raman lines were met within 1.4%, and nine in ten within 7%."}, "notes": ["Strongest means of largest area. Widths aren't calculated, and a narrow line may stand taller.", "Only a few kinds of bond are examined in naming a mode's motion, so it may also stretch others.", "The values leave out spin–orbit coupling.", "The remaining notes are on the crystal's structure and ground state.", "A real form can lie above another if it is made at high pressure or temperature. DFT can also misrank two forms, as r²SCAN puts rutile above anatase, and hcp Co above bcc.", "With spin–orbit coupling a gap in r²SCAN+rVV10 is usually too narrow, so it needn't be nearer the real one than the gap without."], "caution": "Some of these results are doubtful; see the notes after them.", "values": {"lines_allowed_by_symmetry": 4, "strongest_line_cm-1": null, "strongest_line_percent_of_area": null, "strongest_line_efficiency_1e-9_per_cm_per_sr": null, "total_efficiency_1e-9_per_cm_per_sr": null, "lines": [{"frequency_cm-1": 30, "symmetry": "E2", "area_percent_of_strongest": null, "kinetic_energy_and_motion": "In 51%, Sb 49%"}, {"frequency_cm-1": 173, "symmetry": "E2", "area_percent_of_strongest": null, "kinetic_energy_and_motion": "Sb 51%, In 49%; stretches In–Sb"}, {"frequency_cm-1": 177, "symmetry": "A1", "area_percent_of_strongest": null, "kinetic_energy_and_motion": "In 51%, Sb 49%; stretches In–Sb"}, {"frequency_cm-1": 179, "symmetry": "E1", "area_percent_of_strongest": null, "kinetic_energy_and_motion": "In 51%, Sb 49%; stretches In–Sb"}], "optical_modes_by_where_symmetry_allows_them": {"Raman": "2E2", "Raman and infrared": "A1 + E1", "neither Raman nor infrared": "2B1"}, "mean_electronic_permittivity": null}, "structure": {"cell": {"a": 4.597, "c": 7.575}, "sites": [["In", "2b", "1/3", "2/3", 0], ["Sb", "2b", "1/3", "2/3", 0.3737]], "relaxed_in": "r²SCAN+rVV10", "starting_structure": "a calculated one from the Materials Project"}, "ground_state": {"method": "r²SCAN+rVV10", "program": "dft", "energy_above_hull_meV_per_atom": 9, "magnetic_order": "none"}, "notes_on_the_results": {"notes": ["In r²SCAN+rVV10 the crystal has almost no gap, so any laser would be in resonance.", "In r²SCAN+rVV10 the least direct gap is only 0.13 eV, under our limit of 0.3 eV, below which the response to a field may not be converged.", "In r²SCAN+rVV10 the least direct gap is only 0.13 eV, under our limit of 0.7 eV, below which a response of third order depends strongly on the gap, and may not be converged. So the lines' areas, the permittivity and any longitudinal frequency are unsettled, and nothing that rests on them counts as a value.", "Its lines under 50 cm⁻¹ aren't counted among the strongest, in the shares or in the efficiencies. They lie close to the laser's own line, and their areas go nearly as the inverse square of an unsure frequency. As calculated, and in percent of the strongest line above 50 cm⁻¹, the area is 53 at 30 cm⁻¹.", "By the unsettled areas, the line of largest area above 50 cm⁻¹, at 173 cm⁻¹ and of symmetry E2, has an efficiency of 119519 × 10⁻⁹ per cm and steradian, and 62% of the area of all the transverse lines above 50 cm⁻¹. Together, they have 191773 × 10⁻⁹ per cm and steradian.", "With a least direct gap of only 0.13 eV in r²SCAN+rVV10, the Raman strengths are rough, and in our test a gap of 1.2 eV gave ZnO the wrong strongest line. They grow fast as a gap narrows, so any error in the gap shows in them, and a laser of 2.33 eV that is near the real gap, or above it, gives other strengths, by resonance.", "Polar modes are given at their transverse frequencies, with only the Raman area that is scattered within about 15 cm⁻¹ of those. Their longitudinal and oblique waves scatter at other frequencies, up to 190 cm⁻¹, and are left out of the lines, the total and the shares.", "A separate calculation of its harmonic spectrum, by frozen waves, found no imaginary mode at its own wavevectors.", "The remaining notes are on the crystal's structure and ground state.", "The crystal lies 9 meV per atom above another structure of this formula, a measured one (COD 9008853) in space group F-43m.", "In r²SCAN+rVV10, a gap as narrow as this crystal's is often half the real one, or less."]}, "run_times": {"this_property": ["r²SCAN+rVV10 finite-difference Γ-point phonons with their ground state, 2 runs (4 atoms): 19 s (320 k-points) and 39 s (1,352 k-points) on 16 vCPUs (AMD EPYC).", "r²SCAN DFPT permittivity and Born charges with their ground state (4 atoms, 320 k-points, 600-point k-mesh for the density and further k-points of its own for the field's response): 1.9 min on 4 vCPUs (AMD EPYC).", "r²SCAN DFPT Raman tensors and χ⁽²⁾ with their ground state (4 atoms, 75 k-points, 1,352-point k-mesh for the density and further k-points of its own for the field's response): 4.4 min on 16 vCPUs (AMD EPYC).", "Together these used 94 vCPU-minutes."]}}